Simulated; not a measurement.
{"formula": "Y2HfS5", "space_group": "Cmcm", "property": "band gap", "method": {"name": "HSE06, without phonons or spin–orbit coupling, but for the values that name the coupling", "program": "dft", "known_error": "In our tests on 150 semiconductors to which it gave 1 to 4 eV, HSE06 missed the measured gap by 0.3 eV on average, and was up to about 1 eV too narrow in ionic ones."}, "notes": ["HSE06's band edges were sought on its k-mesh, at points where the ground state's bands lie at or near their edges, and where its own levels pointed to a narrower gap. So a place that symmetry doesn't fix is usually taken from those bands, and is only rough.", "The change that spin–orbit coupling makes to the gap is from HSE06 made self-consistent with it.", "Coordinates of k are in the reciprocal axes of the conventional cell."], "structure": {"cell": {"a": 5.177, "b": 12.996, "c": 12.648}, "sites": [["Y", "8f", 0, 0.1456, 0.0621], ["Hf", "4c", 0, 0.8082, 0.25], ["S", "4c", 0, 0.2659, 0.25], ["S", "8f", 0, 0.0493, 0.6231], ["S", "8f", 0, 0.31, 0.5842]], "relaxed_in": "r²SCAN+rVV10", "starting_structure": "a calculated one from the Alexandria database"}, "values": {"band_gap_eV": 2.72, "gap_type": "indirect", "valence_top_at": "Γ", "conduction_bottom_at": "near k = (0.14, 1, 0)", "least_direct_gap_eV": 2.99, "least_direct_gap_at": "Γ", "band_gap_with_spin_orbit_eV": 2.71, "least_direct_gap_with_spin_orbit_eV": 2.98}, "ground_state": {"method": "r²SCAN+rVV10", "program": "dft", "energy_above_hull_meV_per_atom": 116, "band_gap_eV": 2.14, "band_gap_with_spin_orbit_eV": 2.13, "magnetic_order": "none"}, "notes_on_the_results": {"notes": ["The remaining notes are on the crystal's structure and ground state.", "The crystal lies 116 meV per atom above another structure of this formula, a measured one (COD 2106527) in space group Pnma."]}, "run_times": {"this_property": ["HSE06 single point with band energies, 2 runs (16 atoms): 10 s (12 k-points, bands at 1 k-point) and 16 s (24 k-points, bands at 5 k-points) on 16 vCPUs (AMD EPYC).", "HSE06+SOC single point with band energies (16 atoms, 12 k-points, bands at 1 k-point): 39 s on 32 vCPUs (AMD EPYC).", "Together these used 28 vCPU-minutes."]}}